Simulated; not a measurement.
{"step": "H2* → 2 H*", "face": "Rh(100)", "about": "Part of a network of reactions for the thermal atomic layer deposition of Rh on itself. The slab was cut from the crystal at rev-vdW-DF2's lattice (a = 3.811 Å), and is 7.6 Å thick, with its lowest 60% of atoms held. In rev-vdW-DF2 its surface energy is 14% above that of the lowest face that was tried, (111). In rev-vdW-DF2's tests of this slab with Cl, CO and an adatom, a finer k-mesh than the energies' moved an energy of adsorption by up to 0.01 eV (0.6%), a wider cell (where the site was the same) by 0.007 eV (0.4%), and more held layers by 0.02 eV (1.1%), where the percentages are of those energies' mean size.", "method": "Plane-wave PAW DFT in our DFT code. rev-vdW-DF2 made the structures and vibrations, from starts that learned potentials proposed, and r²SCAN+rVV10, optB88-vdW and RPBE are single points on those structures. optB88-vdW is close kin to rev-vdW-DF2, so their agreement shows little, and RPBE has no dispersion, so it binds large fragments too weakly. A star marks what is adsorbed. Each fragment is alone in its cell on a clean face, where a film that grows is crowded and rough. Energies are electronic, with no zero-point energy unless they say so. The slab is Rh80, with its lowest 48 atoms held, in a cell of 1.16 nm² by 22.5 Å, with a dipole correction. Its k-mesh is 2×2 shifted for structures and 3×3 for energies, which are extrapolated from a Gaussian smearing of 0.2 eV. Each energy had a search for lower electronic states. rev-vdW-DF2's also tested for a magnet, and the other methods have spin only where it found one. Wavenumbers are with the slab held still, so by the reduced mass the stretch of a bond to one of its atoms is too low, by up to about half where that atom is much the lighter. Reactants and products are each at their lowest found, and apart, from runs that aren't among those timed here. For a metal complex that any cycle doses, a whole silane, H2, O2, O3 and N2O, that is only among the forms in which it lands from the gas. Free molecules and solids were relaxed in rev-vdW-DF2 too, in cells and meshes of their own, and each method has one cutoff for them and the slab. Atoms count as bonded within 1.22 times the sum of their covalent radii plus 0.1 Å, and hollows of different stacking aren't told apart.", "search": "The learned potential PET-MAD began 18 scans and 40 guesses with the bonds half made, and refined the lowest, which it also tried at 24 other places. Another learned potential climbed from 32 copies of the lowest tops. DFT tried 1 of the lowest paths, and a lower one may exist. Moves between sites and conformers are taken to be faster than the step. One calculator jumped between all these structures, which is the likely cause of any warning on its trajectory's energy.", "known_errors": ["Against 15 barriers of small molecules on Ru, Rh, Ir and NiAl, derived from measurements (three are those of functionals that match molecular beams, one of them RPBE), the mean absolute error was 0.41 eV (46% of the mean size) in rev-vdW-DF2, 0.50 (55%) in r²SCAN+rVV10, 0.35 (39%) in optB88-vdW and 0.16 (18%) in RPBE. On average rev-vdW-DF2 put the 7 from the gas 0.56 eV (77%) too low, the 5 splittings on the surface 0.29 eV (31%) too low and the 3 recombinations 0.28 eV (22%) too high. In rev-vdW-DF2, 29 differences between them of over 0.2 eV (0.87 on average) were 58% off, and 86% had the right sign. So rev-vdW-DF2 missed our pass mark (0.2 eV and 25%, with differences under 50% off and 85% right in sign). RPBE met it. Trends between faces are barely tested. No measured case had a halogen, a precursor or a large ligand, or was on Mo or a silicide.", "A random 162 steps were searched again on PET-MAD alone, about three times as hard and from another seed. In rev-vdW-DF2 its top was over 0.1 eV lower (about 14% of a typical barrier) in 24, and that much higher in 11. Only 10 of the lower ones were converged saddles that lead to the products, and those were at most 0.5 eV lower.", "As a test of the program alone, VASP made r²SCAN+rVV10 single points on the same structures for 1099 steps of smaller fragments without spin. Its barriers differed from our DFT code's by a mean 0.004 eV (0.6% of their mean size), and by at most 0.03."], "outcome": "In DFT a rough band between a minimum of the reactants and one of the products showed no saddle above both, so the top is the highest minimum on it.", "top_above_the_reactants_eV": {"rev-vdW-DF2": 0.01, "r²SCAN+rVV10": 0.03, "optB88-vdW": 0.01, "RPBE": -0.05, "range": "0.08 eV, of values near zero (0.02 eV without RPBE)"}, "top_above_the_free_molecule_eV": {"rev-vdW-DF2": -0.04, "r²SCAN+rVV10": -0.05, "optB88-vdW": -0.06, "RPBE": 0.0, "range": "0.06 eV, of values near zero (0.02 eV without RPBE)", "signs": "too near zero to tell"}, "reaction_energy_eV": {"rev-vdW-DF2": -0.99, "r²SCAN+rVV10": -1.2, "optB88-vdW": -0.89, "RPBE": -0.8, "range": "0.40 eV, 41% of their mean size (0.31 eV without RPBE)", "signs": "agree"}, "rates": {"about": "By transition-state theory, at kT/h over the highest in free energy of the top and the two sides, with no tunnelling, diffusion or count of equivalent paths. Where two fragments meet, a constant is per site, and is to be multiplied by both coverages. The adsorbate's atoms vibrate harmonically on a rigid slab, with imaginary modes and those under 50 cm⁻¹ raised to that, which understates the entropy of what is loosely bound.", "°C": [200, 300, 400], "forward": {"rev-vdW-DF2_zero_point_change_to_the_top_eV": 0.01, "rev-vdW-DF2_prefactor_over_the_top_at_300_°C_per_s": "8.4e+12", "log10_rate_constant_per_s": {"rev-vdW-DF2": [12.6, 12.7, 12.8], "r²SCAN+rVV10": [12.3, 12.5, 12.6], "optB88-vdW": [12.6, 12.7, 12.8], "RPBE": [13.0, 13.1, 13.1], "range": [0.7, 0.6, 0.5], "range_without_RPBE": [0.3, 0.2, 0.2]}}, "backward": {"rev-vdW-DF2_zero_point_change_to_the_top_eV": -0.01, "rev-vdW-DF2_prefactor_over_the_top_at_300_°C_per_s": "4.4e+15", "log10_rate_constant_per_s": {"rev-vdW-DF2": [4.9, 7.0, 8.5], "r²SCAN+rVV10": [2.3, 4.9, 6.7], "optB88-vdW": [5.9, 7.8, 9.2], "RPBE": [7.3, 9.0, 10.3], "range": [5.0, 4.1, 3.6], "range_without_RPBE": [3.6, 2.9, 2.5]}}, "from_the_gas": {"about": "Of an ideal gas that is trapped at every collision, and then either leaves or takes this step, on 15 sites a nm².", "collisions_per_site_and_s_at_10_Pa": [57000.0, 52000.0, 48000.0], "log10_chance_per_collision": {"rev-vdW-DF2": [0.0, 0.0, 0.0], "r²SCAN+rVV10": [0.0, 0.0, 0.0], "optB88-vdW": [0.0, 0.0, 0.0], "RPBE": [-0.1, 0.0, 0.0], "range": [0.1, 0.0, 0.0], "range_without_RPBE": [0.0, 0.0, 0.0]}}}, "in_rev-vdW-DF2": {"apart": {"H2*": "no bond to the slab", "H*": "H to 2 Rh"}, "along_the_path": {"before": {"eV_against_the_top_on_the_structures_mesh": 0.0, "parting_H1–H2_Å": 0.75, "bonded": "no bond to the slab"}, "top": {"eV_against_the_top_on_the_structures_mesh": 0.0, "parting_H1–H2_Å": 0.75, "bonded": "no bond to the slab"}, "after": {"eV_against_the_top_on_the_structures_mesh": -0.9, "parting_H1–H2_Å": 2.79, "bonded": "H to 2 Rh (×2)"}}, "at_the_top": {"bonds_to_the_slab_Å": "none, and the nearest contact is 3.61 Å", "own_bonds_Å": {"H1–H2": 0.75}, "bader_charge_e": -0.01, "bader_charges_e": {"H1": -0.01, "H2": -0.0}, "work_function_eV": {"clean": 5.37, "with_it": 5.35}, "largest_move_of_a_slab_atom_Å": 0.0, "wavenumbers_cm-1": "77i 51 103 173 217 4246", "structure_Å": "H1 0.00 0.00 3.21; H2 -0.42 0.06 3.83"}}, "notes": ["In RPBE the top lies below the reactants or the products, so the barrier is only the rise to the higher of those."], "doubts": ["Some of these results are doubtful; see the notes after them."], "notes_on_the_results": {"doubts": ["On PET-MAD the molecule broke as it landed in 29 of 40 tries, so it probably also has a faster way to split than this one."]}, "run_times": ["a search for a fragment's poses with the learned potential PET-MAD (82 atoms): 348 s on 16 vCPUs (Intel Xeon).", "a search for a step's saddles with the learned potential PET-MAD (82 atoms): 1,063 s on 16 vCPUs (Intel Xeon).", "rev-vdW-DF2 search for a saddle and its ends in our DFT code, with the learned potential PET-MAD choosing the steps (82 atoms): 2,878 s on 16 vCPUs (Intel Xeon).", "rev-vdW-DF2 relaxation of a slab in our DFT code (80 atoms): 67 s on 16 vCPUs (Intel Xeon).", "rev-vdW-DF2 single point on a slab in our DFT code, with a search for lower electronic states, 3 runs (80 to 82 atoms): 26 to 531 s each on 16 vCPUs (AMD EPYC).", "r²SCAN+rVV10 single point on a slab in our DFT code, with a search for lower electronic states, 2 runs (80 to 82 atoms): 241 to 309 s each on 16 vCPUs (Intel Xeon).", "optB88-vdW single point on a slab in our DFT code, with a search for lower electronic states, 2 runs (80 to 82 atoms): 98 to 103 s each on 16 vCPUs (Intel Xeon).", "RPBE single point on a slab in our DFT code, with a search for lower electronic states, 2 runs (80 to 82 atoms): 41 to 128 s each on 16 vCPUs (Intel Xeon).", "searches for saddles and their ends with a learned potential, and not DFT (82 atoms): 13 s on one shared H100.", "rev-vdW-DF2 force constants of an adsorbate by finite differences in our DFT code (82 atoms): 326 s on 16 vCPUs (Intel Xeon)."]}